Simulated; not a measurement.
{"formula": "Sr2PtO3", "space_group": "Immm", "property": "Seebeck coefficient against doping and temperature", "of": {"carriers": "holes"}, "method": {"name": "Boltzmann equation at a constant relaxation time, on HSE06's bands with spin–orbit coupling, as our own script fitted them to its levels and r²SCAN's", "program": "The DFT code and BoltzTraP2 26.3.1", "known_error": "In our tests on 16 doped crystals with gaps under 1 eV in r²SCAN, it missed 66 measured coefficients by 20 μV/K in the median, and nine in ten by under 70."}, "notes": ["BoltzTraP2 interpolated the bands from 546 k-points that symmetry leaves distinct, and misses further points near the edges by about 1 meV.", "Each mass is that of one parabolic band with as many holes and the same conductivity or Seebeck coefficient.", "While one sign of carrier conducts, the coefficient depends on how the relaxation time changes with energy, and not on its length. The second set of values has scattering in proportion to the density of states, which in doped crystals missed measurements by more, nearly always falling short, and sometimes had the wrong sign.", "Doping only moves the Fermi level in the static crystal's bands, which is crude at 10²¹ per cm³. Phonon drag and polarons are left out, and whether the crystal can be so doped or so heated isn't calculated."], "caution": "Some of these results are doubtful; see the notes after them.", "structure": {"cell": {"a": 3.579, "b": 4.001, "c": 12.78}, "sites": [["Sr", "4i", 0, 0, 0.3532], ["Pt", "2a", 0, 0, 0], ["O", "2d", 0.5, 0, 0.5], ["O", "4i", 0, 0, 0.1611]], "relaxed_in": "r²SCAN", "starting_structure": "a calculated one, made by putting other elements into a structure from the Materials Project or the Crystallography Open Database and relaxing it with the learned potential PET-OMat"}, "values": {"net_doping_per_cm3": [1e+18, 1e+19, 1e+20, 1e+21], "seebeck_coefficient_microvolt_per_K": {"300 K": [716, 518, 321, 132], "600 K": [770, 571, 373, 172], "900 K": [792, 593, 394, 192]}, "seebeck_coefficient_with_scattering_by_density_of_states_microvolt_per_K": {"300 K": [676, 479, 291, 150], "600 K": [785, 587, 390, 198], "900 K": [811, 612, 414, 212]}, "seebeck_coefficient_by_axis_microvolt_per_K": {"a": {"300 K": [636, 438, 240, 41], "600 K": [688, 489, 290, 88], "900 K": [737, 539, 342, 155]}, "b": {"300 K": [721, 523, 326, 135], "600 K": [772, 574, 375, 173], "900 K": [793, 594, 395, 192]}, "c": {"300 K": [606, 408, 220, 115], "600 K": [767, 571, 379, 219], "900 K": [912, 720, 524, 350]}}, "conductivity_over_relaxation_time_1e18_per_ohm_m_s": {"300 K": [0.021, 0.21, 2.1, 20], "600 K": [0.019, 0.19, 1.9, 19], "900 K": [0.018, 0.18, 1.8, 18]}, "conductivity_over_relaxation_time_by_axis_1e18_per_ohm_m_s": {"a": {"300 K": [0.0038, 0.038, 0.35, 1.8], "600 K": [0.0018, 0.018, 0.17, 1.1], "900 K": [0.0012, 0.012, 0.12, 0.91]}, "b": {"300 K": [0.059, 0.59, 5.9, 57], "600 K": [0.056, 0.56, 5.6, 55], "900 K": [0.054, 0.54, 5.3, 52]}, "c": {"300 K": [3.9e-05, 0.00038, 0.0033, 0.015], "600 K": [2.2e-05, 0.00022, 0.0022, 0.02], "900 K": [2.7e-05, 0.00027, 0.0028, 0.03]}}, "fermi_level_below_the_valence_band_top_eV": {"300 K": [-0.15, -0.09, -0.03, 0.05], "600 K": [-0.35, -0.23, -0.11, 0.03], "900 K": [-0.56, -0.38, -0.2, 0.0]}, "conductivity_mass_in_electron_masses": {"300 K": [1.3, 1.3, 1.4, 1.4], "600 K": [1.5, 1.5, 1.5, 1.5], "900 K": [1.5, 1.5, 1.5, 1.6]}, "seebeck_mass_in_electron_masses": {"300 K": [5.6, 5.6, 5.6, 5.1], "600 K": [4.2, 4.2, 4.2, 3.7], "900 K": [3.4, 3.4, 3.3, 3.0]}, "highest_power_factor_over_relaxation_time_1e10_W_per_m_K2_s": {"300 K": 36, "600 K": 55, "900 K": 66}, "doping_at_that_power_factor_per_cm3": {"300 K": 6e+20, "600 K": 9e+20, "900 K": 1e+21}, "seebeck_coefficient_at_that_power_factor_microvolt_per_K": {"300 K": 170, "600 K": 182, "900 K": 192}, "gap_of_these_bands_eV": 1.98}, "ground_state": {"method": "r²SCAN", "program": "dft", "energy_above_hull_meV_per_atom": 22, "magnetic_order": "none"}, "notes_on_the_results": {"notes": ["The bands are r²SCAN's, corrected by a fit to HSE06's own levels at 69 k-points. Near the edges the fit misses a point that is left out of it by about 2 meV, on average.", "The bands have a gap of 1.98 eV, against a gap of 0.65 eV in r²SCAN with spin–orbit coupling.", "Within 0.3 eV of their top, the valence bands have maxima at the zone-boundary point k = (0.5, 0.5, 0) (one valley) and at the zone-boundary point k = (0, 0.5, 0.5) (one valley, 0.02 eV lower). Here k is in the reciprocal axes of the conventional cell. Valleys with a barrier of under 15 meV between them count as one.", "The values without an axis are for grains of all orientations side by side. It can conduct under 5% as well along a and along c as it does at best, so the coefficient there is of little use.", "The highest power factor is sought among the dopings of 10¹⁷ to 10²¹ per cm³ that give the coefficient the carriers' own sign, and leave the Fermi level within 0.5 eV of the gap. At 900 K it is still rising at one of those limits.", "The remaining notes are on the crystal's structure and ground state.", "The crystal's relaxation began in space group Imm2 with 6 atoms in the primitive cell, and ended within 0.03 Å of the higher symmetry of space group Immm.", "In our tests on compounds of Rh, Ir, Pd, Pt or Au with oxygen or a halogen, so narrow a gap in r²SCAN was typically 45 to 65% narrower than HSE06's, which may itself be too wide."]}, "run_times": {"this_property": ["r²SCAN+SOC single point with band energies, 6 runs (6 atoms, 240 k-points): from 10 s (bands at 21 k-points) to 14 s (bands at 129 k-points) on 16 vCPUs, summing to 73 s.", "r²SCAN+SOC single point with band energies (6 atoms, 240 k-points, bands at 5 k-points): 19 s on 4 vCPUs (Intel Xeon).", "Gaussian-process model of a hybrid's correction to the bands, 3 runs: 2 s each on 4 vCPUs (AMD EPYC), summing to 6 s.", "HSE06+SOC single point with band energies, 2 runs (6 atoms, 72 k-points, light settings): 47 s (bands at 28 k-points) and 48 s (bands at 20 k-points) on 16 vCPUs (AMD EPYC).", "BoltzTraP2, band interpolation and Boltzmann transport (6 atoms, 4 bands, 546 irreducible k-points): 9 s on 4 vCPUs (AMD EPYC).", "BoltzTraP2, band interpolation and search for valleys (6 atoms, 4 bands, 546 irreducible k-points): 8 s on 4 vCPUs (AMD EPYC).", "Together these used 48 vCPU-minutes."]}}